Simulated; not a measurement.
{"formula": "Mo3Te4", "space_group": "R-3", "property": "orbital make-up of the electronic states", "method": {"name": "r²SCAN, with Löwdin's projections of the states", "program": "our DFT code", "known_error": "In our tests on 61 crystals, our DFT code and VASP agreed within 0.05 eV on a centre and 1 point on a share nine times in ten, but another choice of orbitals often changes a share by 10 to 60% of itself, and typically moves a centre by 0.1 eV, or by 0.3 for an early metal's d and 0.7 for a metal's p."}, "notes": ["Our DFT code projects the states on free atoms' orbitals, made orthogonal by Löwdin's method, and our own script averages over energy, so counts and shares are approximate.", "A shell's centre is the mean energy of the middle 80% of its filled states, over all its element's atoms, and its marks are the means around their 10% and 90% points. Its count includes its share of the bonds, so a formally empty shell has one too.", "Energies are from the Fermi level, and states are counted down to −17 eV. A shell may have gaps between its marks, so its centre is a mean and needn't be a level. Weight in a distant band can pull a mark far out, and the centre too.", "Densities of states are of both spins, and are converged to about 5%, except beside narrow peaks and in dips. Those at the Fermi level are averaged over about 0.1 eV, so beside a steep edge they take in its tail.", "The rest of the states lies in shells that aren't named, such as most elements' outer s, or in no orbital, as between the atoms. Most metals' empty p shells aren't projected on, so their neighbours' counts and shares take in part of that weight.", "These states are calculated without spin–orbit coupling, which would split Te 5p."], "caution": "The crystal's structure or ground state is in some doubt; see the notes after the results.", "structure": {"cell": {"a": 10.364, "c": 11.928}, "sites": [["Mo", "18f", 0.0132, 0.155, 0.4049], ["Te", "6c", 0, 0, 0.215], ["Te", "18f", 0.0091, 0.3709, 0.2534]], "relaxed_in": "r²SCAN", "starting_structure": "a measured one from the Crystallography Open Database"}, "values": {"filled_shells": {"Mo 4d": {"electrons_per_atom": 5.3, "centre_eV": -2.23, "lower_mark_eV": -5.2, "upper_mark_eV": -0.6}, "Te 5s": {"electrons_per_atom": 1.8, "centre_eV": -11.2, "lower_mark_eV": -11.9, "upper_mark_eV": -7.4}, "Te 5p": {"electrons_per_atom": 4.2, "centre_eV": -2.77, "lower_mark_eV": -4.8, "upper_mark_eV": -0.8}}, "states_at_the_fermi_level_per_eV_per_atom": 0.31, "mean_states_per_eV_per_atom_in_ranges_from_the_fermi_level": {"−1.5 to 0 eV": 1.04, "−0.3 to 0 eV": 0.6, "0 to 0.3 eV": 0.42, "0 to 1.5 eV": 0.2}, "shares_at_the_fermi_level_percent": {"Mo 4d": 51, "Te 5p": 44, "Te 5s": 2, "the rest": 3}, "states_at_the_fermi_level_per_eV_per_atom_of_its_element": {"Mo 4d": 0.37, "Te 5s": 0.008, "Te 5p": 0.24}}, "ground_state": {"method": "r²SCAN", "program": "our DFT code", "energy_above_hull_meV_per_atom": 0, "magnetic_order": "none"}, "notes_on_the_results": {"notes": ["Within 1.5 eV of the Fermi level the density of states, per eV and atom and averaged over about 0.1 eV, is highest (1.73) at −1.30 eV. It stays above half of that from −2.33 to −0.68 eV. Unaveraged, it is under 0.002, as in a gap or a very light band, from about +0.62 to +1.42 eV.", "The remaining notes are on the crystal's structure and ground state.", "Its volume ends 6% larger than in the measured structure from which it began, which is beyond the usual error."]}, "run_times": {"this_property": ["Our DFT code, r²SCAN single point with density of states (14 atoms, 5×5×5 k-mesh, 9×9×9 k-mesh for the density of states): 55 s on 16 vCPUs (AMD EPYC)."]}}